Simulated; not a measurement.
{"formula": "Ba2AlWO6", "space_group": "I4/mmm", "property": "relaxed structure and formation energy", "method": {"name": "r²SCAN+U (U = 3 eV on W)", "program": "dft", "known_error": "On oxides and halides with a U in our tests, it missed measured formation enthalpies by 0.03 eV per atom and volumes by 1% on average. Its competing phases and elements may have used any of our builds. Put on one zero, their energies agreed within 0.13 meV per atom in nine of ten, but about one magnetic run in fifty ended in another state."}, "notes": ["The values with spin–orbit coupling rest on a further run, with no atom moved and the spins started along c. All the others leave it out.", "The hull is built from a list of measured and predicted phases of these elements, in the same method. Most of those were relaxed by a learned potential and then loosely by DFT, which in a few left the potential's cell as it was.", "The energies of the metals with a U, and of O₂, F₂ and Cl₂, each have a shift that is fitted to measured formation enthalpies.", "A label such as O1 counts that element's sites, in the structure's order.", "The formation energy is relative to bcc Ba, fcc Al, W's fitted energy and O₂'s fitted energy.", "Our list of phases has no other structure of this formula, so none was compared.", "Its gap is called direct or indirect in the zone of the magnetic cell, which is twice as large as the crystal's primitive cell and folds its bands.", "The formation energy isn't corrected for spin–orbit coupling.", "The gap in r²SCAN+U may be too narrow, but a U on Mo or W can also open a gap in a crystal that is really a metal.", "The magnetic orders were compared without spin–orbit coupling, which is strong on W, and can change which is lowest.", "r²SCAN+U can choose the wrong magnetic order, or give one to a crystal that really has none.", "A U can give moments to a compound with one d electron that really has none, as it does the metal SrVO₃, and VO₂, whose ions really pair."], "caution": "Some of these results are doubtful; see the notes after them.", "values": {"formation_energy_eV_per_atom": -2.962, "energy_above_hull_meV_per_atom": 73, "band_gap_eV": 1.2, "gap_is_direct": true, "least_direct_gap_eV": 1.2, "density_g_per_cm3": 7.67, "volume_Å3_per_atom": 12.58, "magnetic_order": "antiferromagnetic", "kind_of_order_is_decided_in_this_method": true, "net_moment_μB_per_formula_unit": 0.0, "band_gap_with_spin_orbit_eV": 1.19, "dimensions_of_bonding": 3, "is_polar": false, "nearest_neighbours_Å": {"W–O": 1.92, "Al–O": 1.96, "Ba–O": 2.8}, "neighbours": {"Ba": "12 O (8 at 2.80 and 4 at 2.83 Å) [BaO₁₂ cuboctahedron]", "Al": "6 O (4 at 1.96 and 2 at 2.00 Å) [AlO₆ octahedron]", "W": "6 O (2 at 1.92 and 4 at 2.05 Å) [WO₆ octahedron]", "O1": "1 W at 1.92 Å, 1 Al at 2.00 Å (W–O–Al 180°) and 4 Ba at 2.83 Å", "O2": "1 Al at 1.96 Å, 1 W at 2.05 Å (Al–O–W 180°) and 4 Ba at 2.80 Å"}, "shortest_distances_of_other_pairs_Å": {"Ba–Al": 3.44, "Ba–W": 3.44, "Ba–Ba": 3.93, "Al–W": 3.93}, "lowest_mixture_of_other_formulas": [{"formula": "Ba2WO5", "space_group": "Pnma", "share_of_atoms": 0.4, "formation_energy_eV_per_atom": -2.924, "structure_is_from": "the Materials Project"}, {"formula": "BaAl2O4", "space_group": "P6_3", "share_of_atoms": 0.35, "formation_energy_eV_per_atom": -3.411, "structure_is_from": "the Materials Project"}, {"formula": "Ba3W2O9", "space_group": "R-3c", "share_of_atoms": 0.233, "formation_energy_eV_per_atom": -2.877, "structure_is_from": "the Materials Project"}, {"formula": "W", "share_of_atoms": 0.017}], "energy_above_that_mixture_meV_per_atom": 73}, "structure": {"cell": {"a": 5.662, "c": 7.85}, "sites": [["Ba", "4d", 0, 0.5, 0.25], ["Al", "2a", 0, 0, 0], ["W", "2b", 0, 0, 0.5], ["O", "4e", 0, 0, 0.255], ["O", "8h", 0.2445, 0.2445, 0]], "relaxed_in": "r²SCAN+U (U = 3 eV on W)", "before_relaxation": {"source": "a calculated one from the Alexandria database", "space_group": "I4/mmm", "cell": {"a": 5.735, "c": 7.977}, "sites": [["Ba", "4d", 0, 0.5, 0.25], ["Al", "2a", 0, 0, 0], ["W", "2b", 0, 0, 0.5], ["O", "4e", 0, 0, 0.2532], ["O", "8h", 0.244, 0.244, 0]]}}, "notes_on_the_results": {"notes": ["DFT reaches this structure both by itself and after a learned potential has taken the relaxation's first steps. No distortion of lower symmetry was looked for, except any that an order of spins or orbitals brings, so the crystal may be unstable against one.", "Through its 12 O, Ba shares faces with 6 Ba, 4 Al and 4 W, and corners with 12 Ba. Through its 6 O, Al shares faces with 8 Ba, and corners with 6 W. Through its 6 O, W shares faces with 8 Ba, and corners with 6 Al.", "The lowest calculated mixture of competing phases rests on the fitted energy of W, with which that metal's compounds are usually off by 0.1 eV for each of its atoms, and seldom by over 0.3. Alloys and other metal-rich compounds of W are left out in r²SCAN+U, and one of them might lower the mixture.", "Occupations of the d shells' natural orbitals, out of 1 for each spin, with U = 3 eV on W: W, majority 0.98, 0.38, 0.34, 0.32 × 2 and minority 0.36, 0.34, 0.29 × 2, 0.25.", "The electrons with a U may settle in several states, and this is the lowest that a search found in this cell."]}, "run_times": {"relaxation_and_ground_state": ["The learned potential PET-MAD, first guess at the structure, which DFT may not use (10 atoms): 11 s on 4 vCPUs (AMD EPYC).", "r²SCAN+U single point, 14 runs: from 6 s (10 atoms, 5×5×5 k-mesh, light settings) to 20 s (10 atoms, 8×8×8 k-mesh, spin-polarised) on 4 vCPUs, summing to 2.9 min.", "r²SCAN+U single point (20 atoms, 64 k-points, spin-polarised, light settings): 9 s on 16 vCPUs (AMD EPYC).", "r²SCAN+U search for the lowest filling of the orbitals, 3 runs (spin-polarised, light settings): from 11 s (20 atoms, 16 k-points) to 53 s (10 atoms, 3×3×3 k-mesh) on 4 vCPUs (AMD EPYC), summing to 1.9 min.", "r²SCAN+U relaxation, 2 runs (10 atoms, spin-polarised): 20 s (75 k-points, 7 steps) and 26 s (144 k-points, 8 steps) on 4 vCPUs (AMD EPYC).", "r²SCAN+U relaxation, 3 runs (spin-polarised): from 9 s (10 atoms, 7×7×7 k-mesh, 2 steps) to 21 s (20 atoms, 192 k-points, 5 steps) on 16 vCPUs (AMD EPYC), summing to 40 s.", "r²SCAN+U single point with band energies, 2 runs (20 atoms, 192 k-points, spin-polarised): 17 s (bands at 23 k-points) and 23 s (bands at 69 k-points) on 16 vCPUs (AMD EPYC).", "r²SCAN+U single point with band energies (20 atoms, 32 k-points, bands at 11 k-points, spin-polarised): 22 s on 4 vCPUs (AMD EPYC).", "r²SCAN+U+SOC single point with band energies (20 atoms, 32 k-points, bands at 11 k-points): 20 s on 16 vCPUs (AMD EPYC).", "Together these used 53 vCPU-minutes."]}}